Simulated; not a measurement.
{"material": "amorphous Sc₀.₈Zr₀.₂O₁.₆ on monolayer WSe₂", "family": "amorphous insulators on monolayer channels", "design": {"channel": "WSe2", "host": "Sc", "guest": "Zr", "share": 0.2, "nitrogen": 0}, "what": "one periodic stack of amorphous Sc₀.₈Zr₀.₂O₁.₆ and monolayer WSe₂, with two interfaces", "formula": "Sc40W12Zr10H8O84Se24", "method": "A stack is periodic, with one perfect trigonal prismatic sheet of 12 formula units between the two faces of a film of the insulator. The film was melted and quenched alone by the learned potential PET-MAD, with every mass set to 25 u, and four hydrogens on each face, which extra anions balance (two H₂O in an oxide). Restraints kept it within 21 Å, the anions apart, and each hydrogen on an anion near its face. That potential, with D3's dispersion, laid the sheet on the film and set the stack's height. Then r²SCAN+rVV10 relaxed its atoms for up to about eight steps at Γ, and r²SCAN at one other k-point lined up the sheet and the film's middle by the potentials at their atoms. The insulator's edges are medians over 6 cells of the glass alone, which PET-MAD quenched and r²SCAN relaxed. They are from PBE0 with 1/ε∞ of exact exchange, in one snapshot of PET-MAD's zero-point and 300 K vibrations. The sheet is cut from the 2H crystal, as r²SCAN+rVV10 relaxes that. Its edges are the free sheet's in HSE06, each moved as spin–orbit coupling moves r²SCAN's. The code is our DFT code, but for the crystal, the spin–orbit shifts and the glass's ε∞, which are VASP's.", "check_against_measurements": {"summary": "This method failed its check, against 20 barriers for holes by photoemission on MoS₂ and WS₂ of one or more layers. A change of insulator was 1.31 eV off (root mean square), where 0.5 was allowed and predicting no change gives 1.28. The values were 1.0 eV off, and the worst, one each of TiO₂ and ZnO, 2.5 eV. Three changes of channel on silica were 0.95 eV off, against 0.57. Six conduction edges by internal photoemission were from 0.4 eV too low to 1.4 eV too high. These figures are from before hydrogen was tethered to the anions in the melt. The channel's gap, which the barrier for electrons subtracts, is unchecked, as are the density, the permittivity and the bonds.", "properties": {}}, "caveats": ["The barriers rest on the dipoles of the film's faces, which the potential and the assumed amount of hydrogen set, and the standard errors leave that out. The potential feels no long-range field, and nothing keeps a film unpolarised. So a stack's barriers are for the film's middle, between faces whose own can differ by 2 eV. An insulator that is grown on a sheet may meet it quite differently, and its screening of the sheet's gap isn't included.", "A stack has a gap if r²SCAN gives it over 0.3 eV at its one k-point. The others are averaged in, and the mean is unsound if they are the majority.", "By our own rule, a cell is partly crystallised if its cations' strongest Bragg peak is over half a perfect crystal's. Glassy ones have 0.15 to 0.4 of it, and some lie between.", "The hybrid's gaps of these glasses can miss those of real films by about 2 eV either way. Silica's is 9.9 eV against a measured 8.9 (Afanas'ev and Stesmans, 2000).", "The quick quench leaves defects in some films, such as molecules of water, or silicon with under four anions."], "this_stack": {"electron_barrier_ev": 1.875, "hole_barrier_ev": 2.111, "r2scan_gap_at_one_k_point_ev": 2.28}, "mean_of_all_stacks": {"electron_barrier_ev": 1.737, "hole_barrier_ev": 2.249, "percent_with_a_gap": 100.0}, "partly_crystallised": false, "strongest_bragg_peak_of_the_cations": 0.253, "closest_pair_across_without_hydrogen": {"atoms": "Se–O", "angstrom": 2.99}, "hydrogens_on_no_anion": 0, "quench_ps": 14.1, "structure_from_learned_potential": {"lattice_angstrom": [[11.424, 0.0, 0.0], [-5.712, 9.894, 0.0], [0.0, 0.0, 24.357]], "sites_fractional": [["W", 0.1699, 0.6911, 0.0627], ["Se", 0.8367, 0.3577, 0.9942], ["Se", 0.8374, 0.3573, 0.1315], ["W", 0.3372, 0.0246, 0.063], ["Se", 0.0028, 0.6904, 0.9945], ["Se", 0.0038, 0.6913, 0.1313], ["W", 0.1685, 0.1905, 0.0626], ["Se", 0.8367, 0.8573, 0.9943], ["Se", 0.8366, 0.8576, 0.1313], ["W", 0.3361, 0.5275, 0.0621], ["Se", 0.003, 0.1906, 0.9942], ["Se", 0.0036, 0.1915, 0.1312], ["W", 0.5039, 0.8595, 0.0626], ["Se", 0.1694, 0.525, 0.9937], ["Se", 0.17, 0.5248, 0.131], ["W", 0.5047, 0.3577, 0.0634], ["Se", 0.1705, 0.0244, 0.9944], ["Se", 0.1691, 0.0236, 0.1305], ["W", 0.671, 0.6917, 0.0629], ["Se", 0.3374, 0.3593, 0.9957], ["Se", 0.3366, 0.3612, 0.1292], ["W", 0.8368, 0.0243, 0.0629], ["Se", 0.5045, 0.6931, 0.9946], ["Se", 0.5032, 0.6924, 0.1302], ["W", 0.6708, 0.1911, 0.0632], ["Se", 0.3366, 0.8588, 0.9947], ["Se", 0.3369, 0.8578, 0.1312], ["W", 0.8375, 0.5239, 0.0634], ["Se", 0.5044, 0.1911, 0.9951], ["Se", 0.5034, 0.1911, 0.1315], ["W", 0.0025, 0.8569, 0.0627], ["Se", 0.6713, 0.5232, 0.9957], ["Se", 0.6703, 0.5248, 0.1316], ["W", 0.0033, 0.3579, 0.0626], ["Se", 0.6709, 0.0253, 0.9944], ["Se", 0.6701, 0.0243, 0.1316], ["O", 0.2616, 0.0372, 0.3487], ["O", 0.0777, 0.6791, 0.3316], ["O", 0.8034, 0.8038, 0.7562], ["O", 0.2546, 0.2898, 0.5812], ["Sc", 0.6415, 0.2835, 0.5534], ["O", 0.7314, 0.8341, 0.6582], ["O", 0.2667, 0.9215, 0.8328], ["Sc", 0.9556, 0.2454, 0.7093], ["O", 0.1296, 0.5845, 0.5355], ["O", 0.8095, 0.5384, 0.8434], ["Sc", 0.4294, 0.6842, 0.4031], ["O", 0.2411, 0.658, 0.4264], ["O", 0.1921, 0.528, 0.6364], ["Sc", 0.8673, 0.1131, 0.4986], ["O", 0.9752, 0.0633, 0.6987], ["Zr", 0.1221, 0.6231, 0.6935], ["O", 0.1814, 0.4722, 0.2853], ["O", 0.1619, 0.3524, 0.7177], ["O", 0.3423, 0.9299, 0.2792], ["O", 0.6182, 0.6136, 0.886], ["Sc", 0.3047, 0.6172, 0.8129], ["O", 0.4928, 0.3318, 0.5509], ["O", 0.9178, 0.0536, 0.322], ["Sc", 0.6665, 0.325, 0.3256], ["O", 0.6304, 0.7252, 0.3813], ["Sc", 0.3314, 0.3941, 0.2887], ["Sc", 0.7826, 0.3376, 0.4426], ["O", 0.3892, 0.2554, 0.8823], ["O", 0.1019, 0.4685, 0.8154], ["Sc", 0.6054, 0.7262, 0.7304], ["Sc", 0.4252, 0.9034, 0.7932], ["Sc", 0.1107, 0.829, 0.6017], ["Sc", 0.3534, 0.1173, 0.8212], ["Sc", 0.0208, 0.9456, 0.4826], ["O", 0.2549, 0.7872, 0.645], ["Sc", 0.1536, 0.3137, 0.7981], ["O", 0.551, 0.0143, 0.7193], ["O", 0.8073, 0.2938, 0.7652], ["Sc", 0.6929, 0.7761, 0.4641], ["O", 0.8005, 0.1647, 0.4285], ["Sc", 0.0947, 0.4698, 0.4664], ["Sc", 0.107, 0.8055, 0.7889], ["O", 0.9797, 0.8367, 0.8339], ["O", 0.0335, 0.7734, 0.5267], ["O", 0.3139, 0.2266, 0.2347], ["Zr", 0.9619, 0.9927, 0.7837], ["O", 0.3751, 0.7693, 0.8662], ["O", 0.372, 0.4914, 0.3658], ["O", 0.0637, 0.9006, 0.7308], ["Sc", 0.3068, 0.6854, 0.5823], ["O", 0.3974, 0.3147, 0.4378], ["Sc", 0.3878, 0.1343, 0.2841], ["O", 0.4863, 0.3387, 0.3197], ["O", 0.6109, 0.2251, 0.3949], ["Zr", 0.8934, 0.0152, 0.6138], ["Sc", 0.8816, 0.7747, 0.6829], ["Sc", 0.5867, 0.0348, 0.4185], ["O", 0.745, 0.0086, 0.5614], ["Sc", 0.989, 0.4016, 0.5892], ["Sc", 0.591, 0.7027, 0.6049], ["Sc", 0.5323, 0.9532, 0.2858], ["Sc", 0.4942, 0.438, 0.8394], ["O", 0.843, 0.7171, 0.453], ["O", 0.2248, 0.399, 0.4792], ["O", 0.9919, 0.6702, 0.6503], ["O", 0.9592, 0.5152, 0.4221], ["O", 0.6209, 0.8363, 0.2623], ["O", 0.4908, 0.1076, 0.5971], ["Sc", 0.2121, 0.0974, 0.7081], ["O", 0.9961, 0.0624, 0.5411], ["Sc", 0.9182, 0.4619, 0.8081], ["O", 0.8611, 0.3469, 0.3249], ["O", 0.6061, 0.573, 0.7778], ["Sc", 0.4052, 0.9841, 0.6632], ["O", 0.6293, 0.3197, 0.6873], ["Sc", 0.8723, 0.1842, 0.3536], ["O", 0.6755, 0.0154, 0.3448], ["O", 0.6251, 0.1424, 0.4995], ["Sc", 0.8272, 0.6223, 0.5232], ["Sc", 0.5414, 0.4821, 0.3879], ["Sc", 0.7502, 0.8705, 0.3281], ["O", 0.5251, 0.094, 0.8233], ["O", 0.357, 0.0587, 0.7344], ["O", 0.8127, 0.9074, 0.8506], ["O", 0.9598, 0.1688, 0.7912], ["O", 0.1077, 0.8346, 0.4191], ["O", 0.9384, 0.3212, 0.5122], ["O", 0.5108, 0.5817, 0.4618], ["O", 0.9115, 0.8242, 0.3382], ["O", 0.3326, 0.8496, 0.5384], ["O", 0.2423, 0.7295, 0.7591], ["O", 0.5607, 0.8642, 0.4653], ["O", 0.1793, 0.1365, 0.7907], ["Sc", 0.8153, 0.4725, 0.6688], ["Sc", 0.1969, 0.7753, 0.4801], ["O", 0.3554, 0.2902, 0.6794], ["O", 0.7334, 0.5118, 0.3671], ["O", 0.8179, 0.4186, 0.5916], ["O", 0.9482, 0.2191, 0.6258], ["O", 0.7234, 0.5837, 0.6746], ["Zr", 0.9209, 0.6797, 0.3821], ["O", 0.4231, 0.8144, 0.3482], ["O", 0.3375, 0.4595, 0.8255], ["Sc", 0.5444, 0.4304, 0.7116], ["O", 0.4865, 0.7593, 0.7759], ["O", 0.97, 0.8828, 0.6165], ["Zr", 0.3291, 0.1588, 0.5773], ["O", 0.4718, 0.5607, 0.2478], ["O", 0.2408, 0.0168, 0.6362], ["O", 0.3751, 0.9596, 0.4255], ["O", 0.8579, 0.9565, 0.4526], ["Sc", 0.5441, 0.9579, 0.541], ["O", 0.0592, 0.3486, 0.3915], ["O", 0.7269, 0.4339, 0.4943], ["O", 0.1877, 0.2299, 0.3291], ["O", 0.2458, 0.0513, 0.5109], ["O", 0.503, 0.8155, 0.6005], ["Sc", 0.072, 0.0315, 0.348], ["O", 0.9654, 0.4261, 0.6798], ["O", 0.5061, 0.3083, 0.7837], ["Zr", 0.2598, 0.8466, 0.3545], ["O", 0.1301, 0.0994, 0.4255], ["Sc", 0.3208, 0.1066, 0.4307], ["O", 0.7062, 0.6976, 0.5442], ["O", 0.9762, 0.6096, 0.7538], ["Zr", 0.782, 0.6943, 0.8307], ["Zr", 0.396, 0.4298, 0.512], ["O", 0.5726, 0.1572, 0.2771], ["Zr", 0.6078, 0.1974, 0.7534], ["Zr", 0.2937, 0.4178, 0.646], ["O", 0.4776, 0.5686, 0.6774], ["Sc", 0.0507, 0.4897, 0.343], ["Sc", 0.2157, 0.3105, 0.4037], ["O", 0.3984, 0.5547, 0.5746], ["H", 0.2118, 0.5394, 0.2567], ["H", 0.2346, 0.1777, 0.2122], ["H", 0.5324, 0.5502, 0.2235], ["H", 0.5621, 0.7381, 0.2544], ["H", 0.3252, 0.7919, 0.8918], ["H", 0.7425, 0.9339, 0.8524], ["H", 0.3391, 0.2417, 0.9158], ["H", 0.5855, 0.663, 0.9072]]}, "structure_after_r2scan": {"lattice_angstrom": [[11.424, 0.0, 0.0], [-5.712, 9.894, 0.0], [0.0, 0.0, 24.357]], "sites_fractional": [["W", 0.1672, 0.7017, 0.0651], ["Se", 0.8341, 0.3679, 0.9971], ["Se", 0.8348, 0.3673, 0.1347], ["W", 0.3346, 0.0349, 0.0654], ["Se", 0.9997, 0.7, 0.9964], ["Se", 0.0017, 0.7021, 0.1342], ["W", 0.1668, 0.2013, 0.0648], ["Se", 0.8331, 0.867, 0.9964], ["Se", 0.8338, 0.8672, 0.134], ["W", 0.334, 0.5363, 0.0644], ["Se", 0.0, 0.2008, 0.9964], ["Se", 0.0009, 0.2008, 0.1339], ["W", 0.5011, 0.8685, 0.0647], ["Se", 0.1661, 0.5348, 0.9962], ["Se", 0.168, 0.5354, 0.1336], ["W", 0.5004, 0.3671, 0.0659], ["Se", 0.1673, 0.034, 0.9964], ["Se", 0.1657, 0.0332, 0.1329], ["W", 0.6672, 0.7009, 0.0654], ["Se", 0.3348, 0.3691, 0.9969], ["Se", 0.333, 0.3702, 0.1328], ["W", 0.834, 0.0339, 0.0653], ["Se", 0.5019, 0.7025, 0.9962], ["Se", 0.4997, 0.7016, 0.1332], ["W", 0.6678, 0.2012, 0.0658], ["Se", 0.334, 0.8686, 0.9964], ["Se", 0.3346, 0.8679, 0.1337], ["W", 0.8352, 0.5342, 0.0662], ["Se", 0.5022, 0.2013, 0.9973], ["Se", 0.5008, 0.2009, 0.1344], ["W", 0.9995, 0.8666, 0.0648], ["Se", 0.6687, 0.5329, 0.998], ["Se", 0.6674, 0.5342, 0.1343], ["W", 0.0008, 0.3675, 0.0654], ["Se", 0.6683, 0.0356, 0.9966], ["Se", 0.6671, 0.0339, 0.1341], ["O", 0.2737, 0.0367, 0.3593], ["O", 0.0866, 0.6835, 0.3328], ["O", 0.8011, 0.7938, 0.7538], ["O", 0.2694, 0.3179, 0.5772], ["Sc", 0.644, 0.2817, 0.5521], ["O", 0.72, 0.8182, 0.6545], ["O", 0.2638, 0.912, 0.8342], ["Sc", 0.9424, 0.2386, 0.7121], ["O", 0.1174, 0.5657, 0.5359], ["O", 0.8088, 0.5316, 0.8426], ["Sc", 0.4384, 0.6826, 0.4022], ["O", 0.2414, 0.6571, 0.4184], ["O", 0.187, 0.5231, 0.6354], ["Sc", 0.8425, 0.0984, 0.5018], ["O", 0.9438, 0.0495, 0.7018], ["Zr", 0.1146, 0.6201, 0.6925], ["O", 0.2001, 0.48, 0.2901], ["O", 0.1527, 0.335, 0.7148], ["O", 0.3399, 0.926, 0.2851], ["O", 0.6146, 0.6057, 0.8853], ["Sc", 0.3037, 0.6113, 0.8081], ["O", 0.5059, 0.3477, 0.5572], ["O", 0.9367, 0.0587, 0.3224], ["Sc", 0.6838, 0.3225, 0.3229], ["O", 0.6411, 0.7623, 0.3784], ["Sc", 0.3415, 0.3932, 0.2904], ["Sc", 0.7945, 0.3262, 0.445], ["O", 0.3884, 0.2507, 0.8828], ["O", 0.0992, 0.4631, 0.8073], ["Sc", 0.6031, 0.7109, 0.7256], ["Sc", 0.4218, 0.8958, 0.7868], ["Sc", 0.1166, 0.831, 0.5974], ["Sc", 0.3554, 0.1075, 0.8238], ["Sc", 0.0344, 0.9742, 0.4964], ["O", 0.2476, 0.7777, 0.6439], ["Sc", 0.1532, 0.3035, 0.7962], ["O", 0.5551, 0.0113, 0.7114], ["O", 0.8018, 0.287, 0.7609], ["Sc", 0.7, 0.7759, 0.4587], ["O", 0.8097, 0.1494, 0.425], ["Sc", 0.1007, 0.4522, 0.4679], ["Sc", 0.1049, 0.8012, 0.7884], ["O", 0.9766, 0.8312, 0.8321], ["O", 0.0062, 0.7621, 0.5266], ["O", 0.3214, 0.2249, 0.2365], ["Zr", 0.9569, 0.9858, 0.7828], ["O", 0.3758, 0.7645, 0.8611], ["O", 0.389, 0.4886, 0.3655], ["O", 0.0605, 0.8956, 0.7286], ["Sc", 0.2937, 0.6818, 0.5807], ["O", 0.4109, 0.3127, 0.4421], ["Sc", 0.3893, 0.135, 0.2909], ["O", 0.4937, 0.3313, 0.323], ["O", 0.6355, 0.224, 0.3926], ["Zr", 0.8937, 0.0166, 0.6173], ["Sc", 0.8812, 0.7696, 0.6803], ["Sc", 0.5999, 0.0254, 0.4092], ["O", 0.7386, 0.9602, 0.5628], ["Sc", 0.9826, 0.394, 0.5892], ["Sc", 0.6069, 0.7712, 0.5875], ["Sc", 0.5325, 0.9569, 0.2839], ["Sc", 0.4908, 0.4309, 0.8382], ["O", 0.8171, 0.6852, 0.4464], ["O", 0.2586, 0.4265, 0.4784], ["O", 0.9873, 0.6694, 0.6477], ["O", 0.9717, 0.5223, 0.4299], ["O", 0.6135, 0.8345, 0.2588], ["O", 0.4827, 0.1047, 0.5845], ["Sc", 0.2252, 0.0812, 0.7098], ["O", 0.0007, 0.0931, 0.5459], ["Sc", 0.9143, 0.4553, 0.8053], ["O", 0.8831, 0.3587, 0.3263], ["O", 0.6032, 0.562, 0.7775], ["Sc", 0.421, 0.9667, 0.6483], ["O", 0.6222, 0.3085, 0.6823], ["Sc", 0.8919, 0.1915, 0.3511], ["O", 0.6973, 0.0312, 0.3337], ["O", 0.6576, 0.1433, 0.5023], ["Sc", 0.8071, 0.6066, 0.5193], ["Sc", 0.5494, 0.462, 0.39], ["Sc", 0.7598, 0.8814, 0.3204], ["O", 0.5272, 0.0852, 0.8204], ["O", 0.3583, 0.0396, 0.7386], ["O", 0.8041, 0.8966, 0.8482], ["O", 0.9594, 0.1649, 0.7939], ["O", 0.1087, 0.8304, 0.4205], ["O", 0.937, 0.3114, 0.5107], ["O", 0.5215, 0.5857, 0.4535], ["O", 0.9171, 0.8269, 0.3378], ["O", 0.2755, 0.8289, 0.5358], ["O", 0.2379, 0.7247, 0.7575], ["O", 0.5577, 0.8589, 0.4674], ["O", 0.1778, 0.1281, 0.789], ["Sc", 0.8102, 0.467, 0.6679], ["Sc", 0.1352, 0.7215, 0.4795], ["O", 0.3461, 0.2686, 0.6711], ["O", 0.7422, 0.5107, 0.3582], ["O", 0.8174, 0.4206, 0.5891], ["O", 0.9243, 0.2111, 0.6277], ["O", 0.7212, 0.5766, 0.6804], ["Zr", 0.9201, 0.6782, 0.3782], ["O", 0.4507, 0.8504, 0.3586], ["O", 0.335, 0.4533, 0.8237], ["Sc", 0.5383, 0.4194, 0.7103], ["O", 0.4813, 0.7507, 0.7679], ["O", 0.9788, 0.8942, 0.6152], ["Zr", 0.3368, 0.1798, 0.5862], ["O", 0.4813, 0.5553, 0.2468], ["O", 0.254, 0.0106, 0.6357], ["O", 0.4072, 0.9848, 0.4417], ["O", 0.8678, 0.9533, 0.4606], ["Sc", 0.4848, 0.9593, 0.5205], ["O", 0.0724, 0.3491, 0.3941], ["O", 0.7154, 0.4162, 0.489], ["O", 0.2049, 0.2264, 0.3333], ["O", 0.2416, 0.0629, 0.5211], ["O", 0.48, 0.8561, 0.5945], ["Sc", 0.0805, 0.0288, 0.3549], ["O", 0.9616, 0.4237, 0.679], ["O", 0.4971, 0.2961, 0.7805], ["Zr", 0.2664, 0.8466, 0.3622], ["O", 0.1372, 0.1052, 0.4315], ["Sc", 0.3245, 0.1069, 0.441], ["O", 0.6794, 0.6727, 0.5395], ["O", 0.9715, 0.6067, 0.7522], ["Zr", 0.7788, 0.6862, 0.8286], ["Zr", 0.4297, 0.464, 0.5182], ["O", 0.5716, 0.1551, 0.2759], ["Zr", 0.5996, 0.1856, 0.7491], ["Zr", 0.2863, 0.4157, 0.6485], ["O", 0.4586, 0.5427, 0.6845], ["Sc", 0.0727, 0.5028, 0.3478], ["Sc", 0.2337, 0.3133, 0.4075], ["O", 0.4145, 0.5916, 0.5738], ["H", 0.217, 0.5334, 0.2572], ["H", 0.233, 0.1731, 0.2201], ["H", 0.5495, 0.545, 0.2277], ["H", 0.5597, 0.7359, 0.2512], ["H", 0.3246, 0.7939, 0.8829], ["H", 0.736, 0.9222, 0.8517], ["H", 0.3349, 0.2395, 0.915], ["H", 0.5796, 0.6608, 0.8998]]}, "definitions": "The barrier for holes is the channel's valence edge less the insulator's, and that for electrons is the insulator's conduction edge less the channel's. By our own rule, the glass's valence edge passes over one filled level for every 20 anions, which in oxides usually puts it 0.2 to 0.7 eV under the highest, and with nitrogen can put it further. Its conduction edge passes over up to as many empty levels that are spread over fewer than ten atoms.", "run_times": ["r²SCAN and HSE06 on the channel in our DFT code, 2 runs (3 to 12 atoms): 24 to 45 s each on 16 vCPUs (AMD EPYC, Intel Xeon).", "melt, quench and vibrations of the glass with PET-MAD, 6 runs (104 atoms): 4,457 to 4,699 s each on 4 vCPUs (AMD EPYC).", "r²SCAN relaxation of the glass in our DFT code, 6 runs (104 atoms): 127 to 470 s each on 16 vCPUs (AMD EPYC, Intel Xeon).", "levels of the glass in our DFT code, once with HSE06 and twice with dielectric-dependent PBE0, 6 runs (104 atoms): 220 to 714 s each on 16 vCPUs (AMD EPYC, Intel Xeon).", "melt and quench of the film with PET-MAD, 16 runs (142 atoms): 1,875 to 2,496 s each on 4 vCPUs (AMD EPYC).", "relaxation of the sheet on the film with PET-MAD and D3, 16 runs (178 atoms): 267 to 753 s each on 4 vCPUs (AMD EPYC, Intel Xeon).", "r²SCAN+rVV10 relaxation of the stack in our DFT code, 16 runs (178 atoms): 90 to 401 s each on 16 vCPUs (AMD EPYC, Intel Xeon)."]}